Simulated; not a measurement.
{"series": "O₂ molecules in amorphous In–Ga–Zn oxides with In:Zn = 3:1", "what_changes": "Ga's share of the cations, and the rate of cooling where the members' names differ in it", "about": "These values are gathered from the members' own records, and the series may have further members that aren't given here. A pair of members is compared in the methods that have both. The methods disagree on it if two put it in opposite orders, each by more than any stated margin, and it's otherwise too close to tell if one is within that margin. Signs are counted likewise. A percentage is null where the mean size is within the margin. Agreement between methods doesn't show that they're right.", "quantities": [{"quantity": "the mean over sites of the level (0/−2) from the conduction edge, in eV", "methods_and_checks": ["Plane-wave PAW DFT in our DFT code, in periodic amorphous cells of about 72 metal atoms that a learned potential quenched and r²SCAN relaxed. r²SCAN found the structures, and the hybrids are single points there. DD-PBE0 has 1/ε∞ of exact exchange, and HISS is a double range-separated hybrid. Each site is an O that was chosen beside its cell's widest void. \"HSE06, relaxed\" is no single point, but has each structure converged again in HSE06. At each charge DFT relaxed starting structures about the site. Where a first round of those gave a form of the wanted sort, with an even number of electrons, a learned potential proposed more. The lowest form of that sort was taken, which needn't be the lowest in the cell. Where hops were searched, it then settled, step by step, into any lower minimum that it reaches with its charge kept, either over less than 0.2 eV or, if that minimum is no hop away, by a way no higher than its lowest hop. The film wasn't annealed about it. The two added O stay bonded: as a molecule at 0, a superoxide at −1 and a peroxide at −2. Unlike other even forms, the molecule was relaxed with spin, as a triplet, and has to keep at least 1.4 of its spin of 2 on its own atoms. Two separate added O may lie lower, and so may the charge −4, as two oxide ions. The first starts lay within about 3.5 Å of the chosen O, and were followed wherever they relaxed to. No dispersion correction was added, which would lower a molecule's energy in the film. Its turning and rattling are treated as harmonic vibrations, which is crude in a wide void. A formation energy has the Fermi level at the same method's conduction edge, counts O from ½O₂ at rest, and has Kumagai and Oba's correction for a charge's images. A level (q/q′) is the Fermi level at which those charges' lowest forms tie. Unless they say otherwise, levels are counted from the same method's conduction edge in the perfect cell, with its atoms at rest, so a positive one is in the band. The valence edge is that cell's highest filled level, and a level under it means that the holes would rather be in the band. Two charges' forms may lie at different places, and what is calculated from both then includes the energy of that move. A site that has no such form, as one that traps nothing, has no value. Two sites that lead to one form count once. The methods share their sites, so they can agree on a difference that is only the sites' scatter. At 30 sites of ten such defects in three compositions, r²SCAN's search was repeated with up to twice the starts and other random shakes. Of their 55 forms, 51 kept their energy within 0.05 eV. The other four differed by 0.3 to 0.5 eV (20 to 35% of r²SCAN's mean gap), two each way, so a search can miss a lower form. In cells four times as large, relaxed again in r²SCAN at the lower cutoff and with no new search, 55 formation energies moved by 0.13 eV, and 39 levels by 0.12 (root mean squares; both about 9% of that gap). Those of charged added O, of two holes and of two trapped electrons moved by up to 0.5. At the same structures, 16 r²SCAN levels differed in VASP by 0.04 eV, and 47 formation energies by 0.08 (root mean squares; 3 and 6% of that gap). From each method's conduction edge, 27 two-electron levels of added O, and of N, F or Cl in an O's place, lay on average 0.60 eV higher in r²SCAN than in the RPA with G₀W₀'s edge, and 0.42 higher in HSE06 (20 and 14% of G₀W₀'s gap). DD-PBE0's and HISS's differed from the RPA's by 2 and 4% of it (root mean squares). No energy or level of this defect in an amorphous film was compared with a measurement, so those and their trends with composition are unchecked. We found no sound measured energy of a peroxide of In, Ga or Zn. In crystals, the enthalpies of making Li₂O₂, SrO₂ and BaO₂ from their metals' oxides and O₂ were compared with measured ones, at 298 K and with r²SCAN's harmonic modes. HSE06's were too high by 0.29 eV for each added O (a root mean square; 49% of their size), which misses our bar of 0.2 eV, DD-PBE0's by 49%, HISS's by 41% and r²SCAN's by 27%. HSE06's changes between metals were off by 17% of the measured changes, within our bar of 50%. HSE06's gap of amorphous InGaZnO₄ is 21% under measured ones, and DD-PBE0's and HISS's are 8 to 9% over."], "members": [{"member": "In:Ga:Zn = 3:1:1, cooled at 10 K/ps", "note": "Over 8 of 8 sites, with a standard error of about 0.07. Hops were searched at 8 sites, which lets a form settle lower.", "r²SCAN": -0.07, "HSE06": -0.21, "DD-PBE0": -0.55, "HISS": -0.64, "HSE06, relaxed": -0.24}, {"member": "In:Ga:Zn = 3:2:1, cooled at 10 K/ps", "note": "Over 7 of 8 sites, with a standard error of about 0.09. Hops were searched at 8 sites, which lets a form settle lower.", "r²SCAN": -0.27, "HSE06": -0.45, "DD-PBE0": -0.83, "HISS": -0.91, "HSE06, relaxed": -0.5}], "agreement": {"margin": 0.13, "all methods": {"on_each_member's_sign": {"agree": 1, "disagree": 0, "too_close_to_tell": 1}, "on_each_pair's_order": {"agree": 1, "disagree": 0}}, "HSE06 against r²SCAN": {"on_each_member's_sign": {"agree": 1, "disagree": 0, "too_close_to_tell": 1}, "on_each_pair's_order": {"agree": 1, "disagree": 0}, "mean_difference": -0.16, "mean_absolute_difference_as_percent_of_the_mean_size": 94.1, "mean_absolute_difference_in_changes_between_members_as_percent_of_their_mean_size": 20.0}, "DD-PBE0 against r²SCAN": {"on_each_member's_sign": {"agree": 1, "disagree": 0, "too_close_to_tell": 1}, "on_each_pair's_order": {"agree": 1, "disagree": 0}, "mean_difference": -0.52, "mean_absolute_difference_as_percent_of_the_mean_size": 305.9, "mean_absolute_difference_in_changes_between_members_as_percent_of_their_mean_size": 40.0}, "HISS against r²SCAN": {"on_each_member's_sign": {"agree": 1, "disagree": 0, "too_close_to_tell": 1}, "on_each_pair's_order": {"agree": 1, "disagree": 0}, "mean_difference": -0.605, "mean_absolute_difference_as_percent_of_the_mean_size": 355.9, "mean_absolute_difference_in_changes_between_members_as_percent_of_their_mean_size": 35.0}, "HSE06, relaxed against r²SCAN": {"on_each_member's_sign": {"agree": 1, "disagree": 0, "too_close_to_tell": 1}, "on_each_pair's_order": {"agree": 1, "disagree": 0}, "mean_difference": -0.2, "mean_absolute_difference_as_percent_of_the_mean_size": 117.6, "mean_absolute_difference_in_changes_between_members_as_percent_of_their_mean_size": 30.0}}}, {"quantity": "the mean over sites of the level (0/−1) from the conduction edge, in eV", "methods_and_checks": ["Plane-wave PAW DFT in our DFT code, in periodic amorphous cells of about 72 metal atoms that a learned potential quenched and r²SCAN relaxed. r²SCAN found the structures, and the hybrids are single points there. DD-PBE0 has 1/ε∞ of exact exchange, and HISS is a double range-separated hybrid. Each site is an O that was chosen beside its cell's widest void. \"HSE06, relaxed\" is no single point, but has each structure converged again in HSE06. At each charge DFT relaxed starting structures about the site. Where a first round of those gave a form of the wanted sort, with an even number of electrons, a learned potential proposed more. The lowest form of that sort was taken, which needn't be the lowest in the cell. Where hops were searched, it then settled, step by step, into any lower minimum that it reaches with its charge kept, either over less than 0.2 eV or, if that minimum is no hop away, by a way no higher than its lowest hop. The film wasn't annealed about it. The two added O stay bonded: as a molecule at 0, a superoxide at −1 and a peroxide at −2. Unlike other even forms, the molecule was relaxed with spin, as a triplet, and has to keep at least 1.4 of its spin of 2 on its own atoms. Two separate added O may lie lower, and so may the charge −4, as two oxide ions. The first starts lay within about 3.5 Å of the chosen O, and were followed wherever they relaxed to. No dispersion correction was added, which would lower a molecule's energy in the film. Its turning and rattling are treated as harmonic vibrations, which is crude in a wide void. A formation energy has the Fermi level at the same method's conduction edge, counts O from ½O₂ at rest, and has Kumagai and Oba's correction for a charge's images. A level (q/q′) is the Fermi level at which those charges' lowest forms tie. Unless they say otherwise, levels are counted from the same method's conduction edge in the perfect cell, with its atoms at rest, so a positive one is in the band. The valence edge is that cell's highest filled level, and a level under it means that the holes would rather be in the band. Two charges' forms may lie at different places, and what is calculated from both then includes the energy of that move. A site that has no such form, as one that traps nothing, has no value. Two sites that lead to one form count once. The methods share their sites, so they can agree on a difference that is only the sites' scatter. At 30 sites of ten such defects in three compositions, r²SCAN's search was repeated with up to twice the starts and other random shakes. Of their 55 forms, 51 kept their energy within 0.05 eV. The other four differed by 0.3 to 0.5 eV (20 to 35% of r²SCAN's mean gap), two each way, so a search can miss a lower form. In cells four times as large, relaxed again in r²SCAN at the lower cutoff and with no new search, 55 formation energies moved by 0.13 eV, and 39 levels by 0.12 (root mean squares; both about 9% of that gap). Those of charged added O, of two holes and of two trapped electrons moved by up to 0.5. At the same structures, 16 r²SCAN levels differed in VASP by 0.04 eV, and 47 formation energies by 0.08 (root mean squares; 3 and 6% of that gap). From each method's conduction edge, 27 two-electron levels of added O, and of N, F or Cl in an O's place, lay on average 0.60 eV higher in r²SCAN than in the RPA with G₀W₀'s edge, and 0.42 higher in HSE06 (20 and 14% of G₀W₀'s gap). DD-PBE0's and HISS's differed from the RPA's by 2 and 4% of it (root mean squares). No energy or level of this defect in an amorphous film was compared with a measurement, so those and their trends with composition are unchecked. We found no sound measured energy of a peroxide of In, Ga or Zn. In crystals, the enthalpies of making Li₂O₂, SrO₂ and BaO₂ from their metals' oxides and O₂ were compared with measured ones, at 298 K and with r²SCAN's harmonic modes. HSE06's were too high by 0.29 eV for each added O (a root mean square; 49% of their size), which misses our bar of 0.2 eV, DD-PBE0's by 49%, HISS's by 41% and r²SCAN's by 27%. HSE06's changes between metals were off by 17% of the measured changes, within our bar of 50%. HSE06's gap of amorphous InGaZnO₄ is 21% under measured ones, and DD-PBE0's and HISS's are 8 to 9% over."], "members": [{"member": "In:Ga:Zn = 3:1:1, cooled at 10 K/ps", "note": "Over 8 of 8 sites, with a standard error of about 0.10. Hops were searched at 8 sites, which lets a form settle lower.", "r²SCAN": -0.15, "HSE06": -0.31, "DD-PBE0": -0.66, "HISS": -0.79, "HSE06, relaxed": -0.35}, {"member": "In:Ga:Zn = 3:2:1, cooled at 10 K/ps", "note": "Over 7 of 8 sites, with a standard error of about 0.15. Hops were searched at 8 sites, which lets a form settle lower.", "r²SCAN": -0.37, "HSE06": -0.59, "DD-PBE0": -0.96, "HISS": -1.08, "HSE06, relaxed": -0.64}], "agreement": {"margin": 0.21, "all methods": {"on_each_member's_sign": {"agree": 1, "disagree": 0, "too_close_to_tell": 1}, "on_each_pair's_order": {"agree": 1, "disagree": 0}}, "HSE06 against r²SCAN": {"on_each_member's_sign": {"agree": 1, "disagree": 0, "too_close_to_tell": 1}, "on_each_pair's_order": {"agree": 1, "disagree": 0}, "mean_difference": -0.19, "mean_absolute_difference_as_percent_of_the_mean_size": 73.1, "mean_absolute_difference_in_changes_between_members_as_percent_of_their_mean_size": 27.3}, "DD-PBE0 against r²SCAN": {"on_each_member's_sign": {"agree": 1, "disagree": 0, "too_close_to_tell": 1}, "on_each_pair's_order": {"agree": 1, "disagree": 0}, "mean_difference": -0.55, "mean_absolute_difference_as_percent_of_the_mean_size": 211.5, "mean_absolute_difference_in_changes_between_members_as_percent_of_their_mean_size": 36.4}, "HISS against r²SCAN": {"on_each_member's_sign": {"agree": 1, "disagree": 0, "too_close_to_tell": 1}, "on_each_pair's_order": {"agree": 1, "disagree": 0}, "mean_difference": -0.675, "mean_absolute_difference_as_percent_of_the_mean_size": 259.6, "mean_absolute_difference_in_changes_between_members_as_percent_of_their_mean_size": 31.8}, "HSE06, relaxed against r²SCAN": {"on_each_member's_sign": {"agree": 1, "disagree": 0, "too_close_to_tell": 1}, "on_each_pair's_order": {"agree": 1, "disagree": 0}, "mean_difference": -0.235, "mean_absolute_difference_as_percent_of_the_mean_size": 90.4, "mean_absolute_difference_in_changes_between_members_as_percent_of_their_mean_size": 31.8}}}, {"quantity": "the mean over sites of the level (−1/−2) from the conduction edge, in eV", "methods_and_checks": ["Plane-wave PAW DFT in our DFT code, in periodic amorphous cells of about 72 metal atoms that a learned potential quenched and r²SCAN relaxed. r²SCAN found the structures, and the hybrids are single points there. DD-PBE0 has 1/ε∞ of exact exchange, and HISS is a double range-separated hybrid. Each site is an O that was chosen beside its cell's widest void. \"HSE06, relaxed\" is no single point, but has each structure converged again in HSE06. At each charge DFT relaxed starting structures about the site. Where a first round of those gave a form of the wanted sort, with an even number of electrons, a learned potential proposed more. The lowest form of that sort was taken, which needn't be the lowest in the cell. Where hops were searched, it then settled, step by step, into any lower minimum that it reaches with its charge kept, either over less than 0.2 eV or, if that minimum is no hop away, by a way no higher than its lowest hop. The film wasn't annealed about it. The two added O stay bonded: as a molecule at 0, a superoxide at −1 and a peroxide at −2. Unlike other even forms, the molecule was relaxed with spin, as a triplet, and has to keep at least 1.4 of its spin of 2 on its own atoms. Two separate added O may lie lower, and so may the charge −4, as two oxide ions. The first starts lay within about 3.5 Å of the chosen O, and were followed wherever they relaxed to. No dispersion correction was added, which would lower a molecule's energy in the film. Its turning and rattling are treated as harmonic vibrations, which is crude in a wide void. A formation energy has the Fermi level at the same method's conduction edge, counts O from ½O₂ at rest, and has Kumagai and Oba's correction for a charge's images. A level (q/q′) is the Fermi level at which those charges' lowest forms tie. Unless they say otherwise, levels are counted from the same method's conduction edge in the perfect cell, with its atoms at rest, so a positive one is in the band. The valence edge is that cell's highest filled level, and a level under it means that the holes would rather be in the band. Two charges' forms may lie at different places, and what is calculated from both then includes the energy of that move. A site that has no such form, as one that traps nothing, has no value. Two sites that lead to one form count once. The methods share their sites, so they can agree on a difference that is only the sites' scatter. At 30 sites of ten such defects in three compositions, r²SCAN's search was repeated with up to twice the starts and other random shakes. Of their 55 forms, 51 kept their energy within 0.05 eV. The other four differed by 0.3 to 0.5 eV (20 to 35% of r²SCAN's mean gap), two each way, so a search can miss a lower form. In cells four times as large, relaxed again in r²SCAN at the lower cutoff and with no new search, 55 formation energies moved by 0.13 eV, and 39 levels by 0.12 (root mean squares; both about 9% of that gap). Those of charged added O, of two holes and of two trapped electrons moved by up to 0.5. At the same structures, 16 r²SCAN levels differed in VASP by 0.04 eV, and 47 formation energies by 0.08 (root mean squares; 3 and 6% of that gap). From each method's conduction edge, 27 two-electron levels of added O, and of N, F or Cl in an O's place, lay on average 0.60 eV higher in r²SCAN than in the RPA with G₀W₀'s edge, and 0.42 higher in HSE06 (20 and 14% of G₀W₀'s gap). DD-PBE0's and HISS's differed from the RPA's by 2 and 4% of it (root mean squares). No energy or level of this defect in an amorphous film was compared with a measurement, so those and their trends with composition are unchecked. We found no sound measured energy of a peroxide of In, Ga or Zn. In crystals, the enthalpies of making Li₂O₂, SrO₂ and BaO₂ from their metals' oxides and O₂ were compared with measured ones, at 298 K and with r²SCAN's harmonic modes. HSE06's were too high by 0.29 eV for each added O (a root mean square; 49% of their size), which misses our bar of 0.2 eV, DD-PBE0's by 49%, HISS's by 41% and r²SCAN's by 27%. HSE06's changes between metals were off by 17% of the measured changes, within our bar of 50%. HSE06's gap of amorphous InGaZnO₄ is 21% under measured ones, and DD-PBE0's and HISS's are 8 to 9% over."], "members": [{"member": "In:Ga:Zn = 3:1:1, cooled at 10 K/ps", "note": "Over 8 of 8 sites, with a standard error of about 0.09. Hops were searched at 8 sites, which lets a form settle lower.", "r²SCAN": 0.01, "HSE06": -0.1, "DD-PBE0": -0.44, "HISS": -0.5, "HSE06, relaxed": -0.14}, {"member": "In:Ga:Zn = 3:2:1, cooled at 10 K/ps", "note": "Over 8 of 8 sites, with a standard error of about 0.08. Hops were searched at 8 sites, which lets a form settle lower.", "r²SCAN": -0.18, "HSE06": -0.34, "DD-PBE0": -0.7, "HISS": -0.77, "HSE06, relaxed": -0.38}], "agreement": {"margin": 0.13, "all methods": {"on_each_member's_sign": {"agree": 1, "disagree": 0, "too_close_to_tell": 1}, "on_each_pair's_order": {"agree": 1, "disagree": 0}}, "HSE06 against r²SCAN": {"on_each_member's_sign": {"agree": 1, "disagree": 0, "too_close_to_tell": 1}, "on_each_pair's_order": {"agree": 1, "disagree": 0}, "mean_difference": -0.135, "mean_absolute_difference_as_percent_of_the_mean_size": null, "mean_absolute_difference_in_changes_between_members_as_percent_of_their_mean_size": 26.3}, "DD-PBE0 against r²SCAN": {"on_each_member's_sign": {"agree": 1, "disagree": 0, "too_close_to_tell": 1}, "on_each_pair's_order": {"agree": 1, "disagree": 0}, "mean_difference": -0.485, "mean_absolute_difference_as_percent_of_the_mean_size": null, "mean_absolute_difference_in_changes_between_members_as_percent_of_their_mean_size": 36.8}, "HISS against r²SCAN": {"on_each_member's_sign": {"agree": 1, "disagree": 0, "too_close_to_tell": 1}, "on_each_pair's_order": {"agree": 1, "disagree": 0}, "mean_difference": -0.55, "mean_absolute_difference_as_percent_of_the_mean_size": null, "mean_absolute_difference_in_changes_between_members_as_percent_of_their_mean_size": 42.1}, "HSE06, relaxed against r²SCAN": {"on_each_member's_sign": {"agree": 1, "disagree": 0, "too_close_to_tell": 1}, "on_each_pair's_order": {"agree": 1, "disagree": 0}, "mean_difference": -0.175, "mean_absolute_difference_as_percent_of_the_mean_size": null, "mean_absolute_difference_in_changes_between_members_as_percent_of_their_mean_size": 26.3}}}, {"quantity": "the mean over sites of the correlation energy U, which is the second electron's level less the first's, in eV", "methods_and_checks": ["Plane-wave PAW DFT in our DFT code, in periodic amorphous cells of about 72 metal atoms that a learned potential quenched and r²SCAN relaxed. r²SCAN found the structures, and the hybrids are single points there. DD-PBE0 has 1/ε∞ of exact exchange, and HISS is a double range-separated hybrid. Each site is an O that was chosen beside its cell's widest void. \"HSE06, relaxed\" is no single point, but has each structure converged again in HSE06. At each charge DFT relaxed starting structures about the site. Where a first round of those gave a form of the wanted sort, with an even number of electrons, a learned potential proposed more. The lowest form of that sort was taken, which needn't be the lowest in the cell. Where hops were searched, it then settled, step by step, into any lower minimum that it reaches with its charge kept, either over less than 0.2 eV or, if that minimum is no hop away, by a way no higher than its lowest hop. The film wasn't annealed about it. The two added O stay bonded: as a molecule at 0, a superoxide at −1 and a peroxide at −2. Unlike other even forms, the molecule was relaxed with spin, as a triplet, and has to keep at least 1.4 of its spin of 2 on its own atoms. Two separate added O may lie lower, and so may the charge −4, as two oxide ions. The first starts lay within about 3.5 Å of the chosen O, and were followed wherever they relaxed to. No dispersion correction was added, which would lower a molecule's energy in the film. Its turning and rattling are treated as harmonic vibrations, which is crude in a wide void. A formation energy has the Fermi level at the same method's conduction edge, counts O from ½O₂ at rest, and has Kumagai and Oba's correction for a charge's images. A level (q/q′) is the Fermi level at which those charges' lowest forms tie. Unless they say otherwise, levels are counted from the same method's conduction edge in the perfect cell, with its atoms at rest, so a positive one is in the band. The valence edge is that cell's highest filled level, and a level under it means that the holes would rather be in the band. Two charges' forms may lie at different places, and what is calculated from both then includes the energy of that move. A site that has no such form, as one that traps nothing, has no value. Two sites that lead to one form count once. The methods share their sites, so they can agree on a difference that is only the sites' scatter. At 30 sites of ten such defects in three compositions, r²SCAN's search was repeated with up to twice the starts and other random shakes. Of their 55 forms, 51 kept their energy within 0.05 eV. The other four differed by 0.3 to 0.5 eV (20 to 35% of r²SCAN's mean gap), two each way, so a search can miss a lower form. In cells four times as large, relaxed again in r²SCAN at the lower cutoff and with no new search, 55 formation energies moved by 0.13 eV, and 39 levels by 0.12 (root mean squares; both about 9% of that gap). Those of charged added O, of two holes and of two trapped electrons moved by up to 0.5. At the same structures, 16 r²SCAN levels differed in VASP by 0.04 eV, and 47 formation energies by 0.08 (root mean squares; 3 and 6% of that gap). From each method's conduction edge, 27 two-electron levels of added O, and of N, F or Cl in an O's place, lay on average 0.60 eV higher in r²SCAN than in the RPA with G₀W₀'s edge, and 0.42 higher in HSE06 (20 and 14% of G₀W₀'s gap). DD-PBE0's and HISS's differed from the RPA's by 2 and 4% of it (root mean squares). No energy or level of this defect in an amorphous film was compared with a measurement, so those and their trends with composition are unchecked. We found no sound measured energy of a peroxide of In, Ga or Zn. In crystals, the enthalpies of making Li₂O₂, SrO₂ and BaO₂ from their metals' oxides and O₂ were compared with measured ones, at 298 K and with r²SCAN's harmonic modes. HSE06's were too high by 0.29 eV for each added O (a root mean square; 49% of their size), which misses our bar of 0.2 eV, DD-PBE0's by 49%, HISS's by 41% and r²SCAN's by 27%. HSE06's changes between metals were off by 17% of the measured changes, within our bar of 50%. HSE06's gap of amorphous InGaZnO₄ is 21% under measured ones, and DD-PBE0's and HISS's are 8 to 9% over."], "members": [{"member": "In:Ga:Zn = 3:1:1, cooled at 10 K/ps", "note": "Over 8 of 8 sites, with a standard error of about 0.13. Hops were searched at 8 sites, which lets a form settle lower.", "r²SCAN": 0.15, "HSE06": 0.21, "DD-PBE0": 0.22, "HISS": 0.28, "HSE06, relaxed": 0.21}, {"member": "In:Ga:Zn = 3:2:1, cooled at 10 K/ps", "note": "Over 7 of 8 sites, with a standard error of about 0.17. Hops were searched at 8 sites, which lets a form settle lower.", "r²SCAN": 0.2, "HSE06": 0.27, "DD-PBE0": 0.27, "HISS": 0.33, "HSE06, relaxed": 0.27}], "agreement": {"margin": 0.24, "all methods": {"on_each_member's_sign": {"agree": 0, "disagree": 0, "too_close_to_tell": 2}, "on_each_pair's_order": {"agree": 0, "disagree": 0, "too_close_to_tell": 1}}, "HSE06 against r²SCAN": {"on_each_member's_sign": {"agree": 0, "disagree": 0, "too_close_to_tell": 2}, "on_each_pair's_order": {"agree": 0, "disagree": 0, "too_close_to_tell": 1}, "mean_difference": 0.065, "mean_absolute_difference_as_percent_of_the_mean_size": null, "mean_absolute_difference_in_changes_between_members_as_percent_of_their_mean_size": null}, "DD-PBE0 against r²SCAN": {"on_each_member's_sign": {"agree": 0, "disagree": 0, "too_close_to_tell": 2}, "on_each_pair's_order": {"agree": 0, "disagree": 0, "too_close_to_tell": 1}, "mean_difference": 0.07, "mean_absolute_difference_as_percent_of_the_mean_size": null, "mean_absolute_difference_in_changes_between_members_as_percent_of_their_mean_size": null}, "HISS against r²SCAN": {"on_each_member's_sign": {"agree": 0, "disagree": 0, "too_close_to_tell": 2}, "on_each_pair's_order": {"agree": 0, "disagree": 0, "too_close_to_tell": 1}, "mean_difference": 0.13, "mean_absolute_difference_as_percent_of_the_mean_size": null, "mean_absolute_difference_in_changes_between_members_as_percent_of_their_mean_size": null}, "HSE06, relaxed against r²SCAN": {"on_each_member's_sign": {"agree": 0, "disagree": 0, "too_close_to_tell": 2}, "on_each_pair's_order": {"agree": 0, "disagree": 0, "too_close_to_tell": 1}, "mean_difference": 0.065, "mean_absolute_difference_as_percent_of_the_mean_size": null, "mean_absolute_difference_in_changes_between_members_as_percent_of_their_mean_size": null}}}, {"quantity": "the mean over sites of the formation energy at charge 0, in eV", "methods_and_checks": ["Plane-wave PAW DFT in our DFT code, in periodic amorphous cells of about 72 metal atoms that a learned potential quenched and r²SCAN relaxed. r²SCAN found the structures, and the hybrids are single points there. DD-PBE0 has 1/ε∞ of exact exchange, and HISS is a double range-separated hybrid. Each site is an O that was chosen beside its cell's widest void. \"HSE06, relaxed\" is no single point, but has each structure converged again in HSE06. At each charge DFT relaxed starting structures about the site. Where a first round of those gave a form of the wanted sort, with an even number of electrons, a learned potential proposed more. The lowest form of that sort was taken, which needn't be the lowest in the cell. Where hops were searched, it then settled, step by step, into any lower minimum that it reaches with its charge kept, either over less than 0.2 eV or, if that minimum is no hop away, by a way no higher than its lowest hop. The film wasn't annealed about it. The two added O stay bonded: as a molecule at 0, a superoxide at −1 and a peroxide at −2. Unlike other even forms, the molecule was relaxed with spin, as a triplet, and has to keep at least 1.4 of its spin of 2 on its own atoms. Two separate added O may lie lower, and so may the charge −4, as two oxide ions. The first starts lay within about 3.5 Å of the chosen O, and were followed wherever they relaxed to. No dispersion correction was added, which would lower a molecule's energy in the film. Its turning and rattling are treated as harmonic vibrations, which is crude in a wide void. A formation energy has the Fermi level at the same method's conduction edge, counts O from ½O₂ at rest, and has Kumagai and Oba's correction for a charge's images. A level (q/q′) is the Fermi level at which those charges' lowest forms tie. Unless they say otherwise, levels are counted from the same method's conduction edge in the perfect cell, with its atoms at rest, so a positive one is in the band. The valence edge is that cell's highest filled level, and a level under it means that the holes would rather be in the band. Two charges' forms may lie at different places, and what is calculated from both then includes the energy of that move. A site that has no such form, as one that traps nothing, has no value. Two sites that lead to one form count once. The methods share their sites, so they can agree on a difference that is only the sites' scatter. At 30 sites of ten such defects in three compositions, r²SCAN's search was repeated with up to twice the starts and other random shakes. Of their 55 forms, 51 kept their energy within 0.05 eV. The other four differed by 0.3 to 0.5 eV (20 to 35% of r²SCAN's mean gap), two each way, so a search can miss a lower form. In cells four times as large, relaxed again in r²SCAN at the lower cutoff and with no new search, 55 formation energies moved by 0.13 eV, and 39 levels by 0.12 (root mean squares; both about 9% of that gap). Those of charged added O, of two holes and of two trapped electrons moved by up to 0.5. At the same structures, 16 r²SCAN levels differed in VASP by 0.04 eV, and 47 formation energies by 0.08 (root mean squares; 3 and 6% of that gap). From each method's conduction edge, 27 two-electron levels of added O, and of N, F or Cl in an O's place, lay on average 0.60 eV higher in r²SCAN than in the RPA with G₀W₀'s edge, and 0.42 higher in HSE06 (20 and 14% of G₀W₀'s gap). DD-PBE0's and HISS's differed from the RPA's by 2 and 4% of it (root mean squares). No energy or level of this defect in an amorphous film was compared with a measurement, so those and their trends with composition are unchecked. We found no sound measured energy of a peroxide of In, Ga or Zn. In crystals, the enthalpies of making Li₂O₂, SrO₂ and BaO₂ from their metals' oxides and O₂ were compared with measured ones, at 298 K and with r²SCAN's harmonic modes. HSE06's were too high by 0.29 eV for each added O (a root mean square; 49% of their size), which misses our bar of 0.2 eV, DD-PBE0's by 49%, HISS's by 41% and r²SCAN's by 27%. HSE06's changes between metals were off by 17% of the measured changes, within our bar of 50%. HSE06's gap of amorphous InGaZnO₄ is 21% under measured ones, and DD-PBE0's and HISS's are 8 to 9% over."], "members": [{"member": "In:Ga:Zn = 3:1:1, cooled at 10 K/ps", "note": "Over 8 of 8 sites, with a standard error of about 0.11. Hops were searched at 8 sites, which lets a form settle lower.", "r²SCAN": 0.53, "HSE06": 0.96, "DD-PBE0": 0.94, "HISS": 0.87, "HSE06, relaxed": 0.95}, {"member": "In:Ga:Zn = 3:2:1, cooled at 10 K/ps", "note": "Over 7 of 8 sites, with a standard error of about 0.14. Hops were searched at 8 sites, which lets a form settle lower.", "r²SCAN": 0.76, "HSE06": 1.21, "DD-PBE0": 1.19, "HISS": 1.12, "HSE06, relaxed": 1.2}], "agreement": {"margin": 0.2, "all methods": {"on_each_member's_sign": {"agree": 2, "disagree": 0}, "on_each_pair's_order": {"agree": 1, "disagree": 0}}, "HSE06 against r²SCAN": {"on_each_member's_sign": {"agree": 2, "disagree": 0}, "on_each_pair's_order": {"agree": 1, "disagree": 0}, "mean_difference": 0.44, "mean_absolute_difference_as_percent_of_the_mean_size": 68.2, "mean_absolute_difference_in_changes_between_members_as_percent_of_their_mean_size": 8.7}, "DD-PBE0 against r²SCAN": {"on_each_member's_sign": {"agree": 2, "disagree": 0}, "on_each_pair's_order": {"agree": 1, "disagree": 0}, "mean_difference": 0.42, "mean_absolute_difference_as_percent_of_the_mean_size": 65.1, "mean_absolute_difference_in_changes_between_members_as_percent_of_their_mean_size": 8.7}, "HISS against r²SCAN": {"on_each_member's_sign": {"agree": 2, "disagree": 0}, "on_each_pair's_order": {"agree": 1, "disagree": 0}, "mean_difference": 0.35, "mean_absolute_difference_as_percent_of_the_mean_size": 54.3, "mean_absolute_difference_in_changes_between_members_as_percent_of_their_mean_size": 8.7}, "HSE06, relaxed against r²SCAN": {"on_each_member's_sign": {"agree": 2, "disagree": 0}, "on_each_pair's_order": {"agree": 1, "disagree": 0}, "mean_difference": 0.43, "mean_absolute_difference_as_percent_of_the_mean_size": 66.7, "mean_absolute_difference_in_changes_between_members_as_percent_of_their_mean_size": 8.7}}}, {"quantity": "the mean over sites of the formation energy at charge −1, in eV", "methods_and_checks": ["Plane-wave PAW DFT in our DFT code, in periodic amorphous cells of about 72 metal atoms that a learned potential quenched and r²SCAN relaxed. r²SCAN found the structures, and the hybrids are single points there. DD-PBE0 has 1/ε∞ of exact exchange, and HISS is a double range-separated hybrid. Each site is an O that was chosen beside its cell's widest void. \"HSE06, relaxed\" is no single point, but has each structure converged again in HSE06. At each charge DFT relaxed starting structures about the site. Where a first round of those gave a form of the wanted sort, with an even number of electrons, a learned potential proposed more. The lowest form of that sort was taken, which needn't be the lowest in the cell. Where hops were searched, it then settled, step by step, into any lower minimum that it reaches with its charge kept, either over less than 0.2 eV or, if that minimum is no hop away, by a way no higher than its lowest hop. The film wasn't annealed about it. The two added O stay bonded: as a molecule at 0, a superoxide at −1 and a peroxide at −2. Unlike other even forms, the molecule was relaxed with spin, as a triplet, and has to keep at least 1.4 of its spin of 2 on its own atoms. Two separate added O may lie lower, and so may the charge −4, as two oxide ions. The first starts lay within about 3.5 Å of the chosen O, and were followed wherever they relaxed to. No dispersion correction was added, which would lower a molecule's energy in the film. Its turning and rattling are treated as harmonic vibrations, which is crude in a wide void. A formation energy has the Fermi level at the same method's conduction edge, counts O from ½O₂ at rest, and has Kumagai and Oba's correction for a charge's images. A level (q/q′) is the Fermi level at which those charges' lowest forms tie. Unless they say otherwise, levels are counted from the same method's conduction edge in the perfect cell, with its atoms at rest, so a positive one is in the band. The valence edge is that cell's highest filled level, and a level under it means that the holes would rather be in the band. Two charges' forms may lie at different places, and what is calculated from both then includes the energy of that move. A site that has no such form, as one that traps nothing, has no value. Two sites that lead to one form count once. The methods share their sites, so they can agree on a difference that is only the sites' scatter. At 30 sites of ten such defects in three compositions, r²SCAN's search was repeated with up to twice the starts and other random shakes. Of their 55 forms, 51 kept their energy within 0.05 eV. The other four differed by 0.3 to 0.5 eV (20 to 35% of r²SCAN's mean gap), two each way, so a search can miss a lower form. In cells four times as large, relaxed again in r²SCAN at the lower cutoff and with no new search, 55 formation energies moved by 0.13 eV, and 39 levels by 0.12 (root mean squares; both about 9% of that gap). Those of charged added O, of two holes and of two trapped electrons moved by up to 0.5. At the same structures, 16 r²SCAN levels differed in VASP by 0.04 eV, and 47 formation energies by 0.08 (root mean squares; 3 and 6% of that gap). From each method's conduction edge, 27 two-electron levels of added O, and of N, F or Cl in an O's place, lay on average 0.60 eV higher in r²SCAN than in the RPA with G₀W₀'s edge, and 0.42 higher in HSE06 (20 and 14% of G₀W₀'s gap). DD-PBE0's and HISS's differed from the RPA's by 2 and 4% of it (root mean squares). No energy or level of this defect in an amorphous film was compared with a measurement, so those and their trends with composition are unchecked. We found no sound measured energy of a peroxide of In, Ga or Zn. In crystals, the enthalpies of making Li₂O₂, SrO₂ and BaO₂ from their metals' oxides and O₂ were compared with measured ones, at 298 K and with r²SCAN's harmonic modes. HSE06's were too high by 0.29 eV for each added O (a root mean square; 49% of their size), which misses our bar of 0.2 eV, DD-PBE0's by 49%, HISS's by 41% and r²SCAN's by 27%. HSE06's changes between metals were off by 17% of the measured changes, within our bar of 50%. HSE06's gap of amorphous InGaZnO₄ is 21% under measured ones, and DD-PBE0's and HISS's are 8 to 9% over."], "members": [{"member": "In:Ga:Zn = 3:1:1, cooled at 10 K/ps", "note": "Over 8 of 8 sites, with a standard error of about 0.12. Hops were searched at 8 sites, which lets a form settle lower.", "r²SCAN": 0.38, "HSE06": 0.64, "DD-PBE0": 0.28, "HISS": 0.08, "HSE06, relaxed": 0.6}, {"member": "In:Ga:Zn = 3:2:1, cooled at 10 K/ps", "note": "Over 8 of 8 sites, with a standard error of about 0.10. Hops were searched at 8 sites, which lets a form settle lower.", "r²SCAN": 0.38, "HSE06": 0.62, "DD-PBE0": 0.23, "HISS": 0.05, "HSE06, relaxed": 0.56}], "agreement": {"margin": 0.17, "all methods": {"on_each_member's_sign": {"agree": 0, "disagree": 0, "too_close_to_tell": 2}, "on_each_pair's_order": {"agree": 0, "disagree": 0, "too_close_to_tell": 1}}, "HSE06 against r²SCAN": {"on_each_member's_sign": {"agree": 2, "disagree": 0}, "on_each_pair's_order": {"agree": 0, "disagree": 0, "too_close_to_tell": 1}, "mean_difference": 0.25, "mean_absolute_difference_as_percent_of_the_mean_size": 65.8, "mean_absolute_difference_in_changes_between_members_as_percent_of_their_mean_size": null}, "DD-PBE0 against r²SCAN": {"on_each_member's_sign": {"agree": 2, "disagree": 0}, "on_each_pair's_order": {"agree": 0, "disagree": 0, "too_close_to_tell": 1}, "mean_difference": -0.125, "mean_absolute_difference_as_percent_of_the_mean_size": 32.9, "mean_absolute_difference_in_changes_between_members_as_percent_of_their_mean_size": null}, "HISS against r²SCAN": {"on_each_member's_sign": {"agree": 0, "disagree": 0, "too_close_to_tell": 2}, "on_each_pair's_order": {"agree": 0, "disagree": 0, "too_close_to_tell": 1}, "mean_difference": -0.315, "mean_absolute_difference_as_percent_of_the_mean_size": 82.9, "mean_absolute_difference_in_changes_between_members_as_percent_of_their_mean_size": null}, "HSE06, relaxed against r²SCAN": {"on_each_member's_sign": {"agree": 2, "disagree": 0}, "on_each_pair's_order": {"agree": 0, "disagree": 0, "too_close_to_tell": 1}, "mean_difference": 0.2, "mean_absolute_difference_as_percent_of_the_mean_size": 52.6, "mean_absolute_difference_in_changes_between_members_as_percent_of_their_mean_size": null}}}, {"quantity": "the mean over sites of the formation energy at charge −2, in eV", "methods_and_checks": ["Plane-wave PAW DFT in our DFT code, in periodic amorphous cells of about 72 metal atoms that a learned potential quenched and r²SCAN relaxed. r²SCAN found the structures, and the hybrids are single points there. DD-PBE0 has 1/ε∞ of exact exchange, and HISS is a double range-separated hybrid. Each site is an O that was chosen beside its cell's widest void. \"HSE06, relaxed\" is no single point, but has each structure converged again in HSE06. At each charge DFT relaxed starting structures about the site. Where a first round of those gave a form of the wanted sort, with an even number of electrons, a learned potential proposed more. The lowest form of that sort was taken, which needn't be the lowest in the cell. Where hops were searched, it then settled, step by step, into any lower minimum that it reaches with its charge kept, either over less than 0.2 eV or, if that minimum is no hop away, by a way no higher than its lowest hop. The film wasn't annealed about it. The two added O stay bonded: as a molecule at 0, a superoxide at −1 and a peroxide at −2. Unlike other even forms, the molecule was relaxed with spin, as a triplet, and has to keep at least 1.4 of its spin of 2 on its own atoms. Two separate added O may lie lower, and so may the charge −4, as two oxide ions. The first starts lay within about 3.5 Å of the chosen O, and were followed wherever they relaxed to. No dispersion correction was added, which would lower a molecule's energy in the film. Its turning and rattling are treated as harmonic vibrations, which is crude in a wide void. A formation energy has the Fermi level at the same method's conduction edge, counts O from ½O₂ at rest, and has Kumagai and Oba's correction for a charge's images. A level (q/q′) is the Fermi level at which those charges' lowest forms tie. Unless they say otherwise, levels are counted from the same method's conduction edge in the perfect cell, with its atoms at rest, so a positive one is in the band. The valence edge is that cell's highest filled level, and a level under it means that the holes would rather be in the band. Two charges' forms may lie at different places, and what is calculated from both then includes the energy of that move. A site that has no such form, as one that traps nothing, has no value. Two sites that lead to one form count once. The methods share their sites, so they can agree on a difference that is only the sites' scatter. At 30 sites of ten such defects in three compositions, r²SCAN's search was repeated with up to twice the starts and other random shakes. Of their 55 forms, 51 kept their energy within 0.05 eV. The other four differed by 0.3 to 0.5 eV (20 to 35% of r²SCAN's mean gap), two each way, so a search can miss a lower form. In cells four times as large, relaxed again in r²SCAN at the lower cutoff and with no new search, 55 formation energies moved by 0.13 eV, and 39 levels by 0.12 (root mean squares; both about 9% of that gap). Those of charged added O, of two holes and of two trapped electrons moved by up to 0.5. At the same structures, 16 r²SCAN levels differed in VASP by 0.04 eV, and 47 formation energies by 0.08 (root mean squares; 3 and 6% of that gap). From each method's conduction edge, 27 two-electron levels of added O, and of N, F or Cl in an O's place, lay on average 0.60 eV higher in r²SCAN than in the RPA with G₀W₀'s edge, and 0.42 higher in HSE06 (20 and 14% of G₀W₀'s gap). DD-PBE0's and HISS's differed from the RPA's by 2 and 4% of it (root mean squares). No energy or level of this defect in an amorphous film was compared with a measurement, so those and their trends with composition are unchecked. We found no sound measured energy of a peroxide of In, Ga or Zn. In crystals, the enthalpies of making Li₂O₂, SrO₂ and BaO₂ from their metals' oxides and O₂ were compared with measured ones, at 298 K and with r²SCAN's harmonic modes. HSE06's were too high by 0.29 eV for each added O (a root mean square; 49% of their size), which misses our bar of 0.2 eV, DD-PBE0's by 49%, HISS's by 41% and r²SCAN's by 27%. HSE06's changes between metals were off by 17% of the measured changes, within our bar of 50%. HSE06's gap of amorphous InGaZnO₄ is 21% under measured ones, and DD-PBE0's and HISS's are 8 to 9% over."], "members": [{"member": "In:Ga:Zn = 3:1:1, cooled at 10 K/ps", "note": "Over 8 of 8 sites, with a standard error of about 0.12. Hops were searched at 8 sites, which lets a form settle lower.", "r²SCAN": 0.39, "HSE06": 0.54, "DD-PBE0": -0.16, "HISS": -0.42, "HSE06, relaxed": 0.46}, {"member": "In:Ga:Zn = 3:2:1, cooled at 10 K/ps", "note": "Over 8 of 8 sites, with a standard error of about 0.11. Hops were searched at 8 sites, which lets a form settle lower.", "r²SCAN": 0.2, "HSE06": 0.29, "DD-PBE0": -0.47, "HISS": -0.72, "HSE06, relaxed": 0.18}], "agreement": {"margin": 0.17, "all methods": {"on_each_member's_sign": {"agree": 0, "disagree": 2}, "on_each_pair's_order": {"agree": 1, "disagree": 0}}, "HSE06 against r²SCAN": {"on_each_member's_sign": {"agree": 2, "disagree": 0}, "on_each_pair's_order": {"agree": 1, "disagree": 0}, "mean_difference": 0.12, "mean_absolute_difference_as_percent_of_the_mean_size": 40.7, "mean_absolute_difference_in_changes_between_members_as_percent_of_their_mean_size": 31.6}, "DD-PBE0 against r²SCAN": {"on_each_member's_sign": {"agree": 0, "disagree": 1, "too_close_to_tell": 1}, "on_each_pair's_order": {"agree": 1, "disagree": 0}, "mean_difference": -0.61, "mean_absolute_difference_as_percent_of_the_mean_size": 206.8, "mean_absolute_difference_in_changes_between_members_as_percent_of_their_mean_size": 63.2}, "HISS against r²SCAN": {"on_each_member's_sign": {"agree": 0, "disagree": 2}, "on_each_pair's_order": {"agree": 1, "disagree": 0}, "mean_difference": -0.865, "mean_absolute_difference_as_percent_of_the_mean_size": 293.2, "mean_absolute_difference_in_changes_between_members_as_percent_of_their_mean_size": 57.9}, "HSE06, relaxed against r²SCAN": {"on_each_member's_sign": {"agree": 2, "disagree": 0}, "on_each_pair's_order": {"agree": 1, "disagree": 0}, "mean_difference": 0.025, "mean_absolute_difference_as_percent_of_the_mean_size": 15.3, "mean_absolute_difference_in_changes_between_members_as_percent_of_their_mean_size": 47.4}}}]}